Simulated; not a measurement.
{"formula": "SrIn3Ga", "space_group": "I4mm", "property": "orbital make-up of the electronic states", "method": {"name": "r²SCAN, with Löwdin's projections of the states", "program": "our DFT code", "known_error": "In our tests on 61 crystals, our DFT code and VASP agreed within 0.05 eV on a centre and 1 point on a share nine times in ten, but another choice of orbitals often changes a share by 10 to 60% of itself, and typically moves a centre by 0.1 eV, or by 0.3 for an early metal's d and 0.7 for a metal's p."}, "notes": ["Our DFT code projects the states on free atoms' orbitals, made orthogonal by Löwdin's method, and our own script averages over energy, so counts and shares are approximate.", "A shell's centre is the mean energy of the middle 80% of its filled states, over all its element's atoms, and its marks are the means around their 10% and 90% points. Its count includes its share of the bonds, so a formally empty shell has one too.", "Energies are from the Fermi level, and states are counted down to −17 eV. A shell may have gaps between its marks, so its centre is a mean and needn't be a level. Weight in a distant band can pull a mark far out, and the centre too.", "Densities of states are of both spins, and are converged to about 5%, except beside narrow peaks and in dips. Those at the Fermi level are averaged over about 0.1 eV, so beside a steep edge they take in its tail.", "The rest of the states lies in shells that aren't named, such as most elements' outer s, or in no orbital, as between the atoms. Most metals' empty p shells aren't projected on, so their neighbours' counts and shares take in part of that weight.", "The empty d shell of Sr is projected on for the shares, and not for the counts.", "The d shell of Sr is wide enough to take in part of the neighbours' states, so its weight at the Fermi level can be too high.", "These states are calculated without spin–orbit coupling, which would split In 5p."], "values": {"filled_shells": {"In 5s": {"electrons_per_atom": 1.1, "centre_eV": -5.83, "lower_mark_eV": -9.1, "upper_mark_eV": -1.8}, "In 5p": {"electrons_per_atom": 2.2, "centre_eV": -3.26, "lower_mark_eV": -7.8, "upper_mark_eV": -0.8}, "Ga 4s": {"electrons_per_atom": 1.1, "centre_eV": -6.84, "lower_mark_eV": -9.3, "upper_mark_eV": -2.8}, "Ga 4p": {"electrons_per_atom": 2.5, "centre_eV": -3.12, "lower_mark_eV": -6.9, "upper_mark_eV": -0.8}}, "states_at_the_fermi_level_per_eV_per_atom": 0.19, "mean_states_per_eV_per_atom_in_ranges_from_the_fermi_level": {"−1.5 to 0 eV": 0.34, "−0.3 to 0 eV": 0.23, "0 to 0.3 eV": 0.23, "0 to 1.5 eV": 0.43}, "shares_at_the_fermi_level_percent": {"In 5p": 46, "Ga 4p": 18, "In 5s": 15, "Sr 4d": 15, "Ga 4s": 3, "the rest": 4}, "states_at_the_fermi_level_per_eV_per_atom_of_its_element": {"Sr 4d": 0.14, "In 5s": 0.046, "In 5p": 0.15, "Ga 4s": 0.029, "Ga 4p": 0.17}}, "structure": {"cell": {"a": 4.801, "c": 11.68}, "sites": [["Sr", "2a", 0, 0, 0], ["In", "2a", 0, 0, 0.3883], ["In", "4b", 0, 0.5, 0.2411], ["Ga", "2a", 0, 0, 0.614]], "relaxed_in": "r²SCAN", "starting_structure": "a calculated one from the Alexandria database"}, "ground_state": {"method": "r²SCAN", "program": "our DFT code", "energy_above_hull_meV_per_atom": 8, "magnetic_order": "none"}, "notes_on_the_results": {"notes": ["Within 1.5 eV of the Fermi level the density of states, per eV and atom and averaged over about 0.1 eV, is highest (0.61) at +0.95 eV. Within 1.5 eV of the Fermi level it is lowest (0.18) at −0.05 eV."]}, "run_times": {"this_property": ["Our DFT code, r²SCAN single point with density of states, 2 runs (5 atoms, 8×8×8 k-mesh, 15×15×15 k-mesh for the density of states): 59 to 82 s each on 4 vCPUs (AMD EPYC).", "Of these, the runs added for the analysis of the shells (methods run: r²SCAN) used 3.9 vCPU-minutes.", "Of these, the runs added for the analysis of the Fermi level (methods run: r²SCAN) used 5.5 vCPU-minutes.", "A calculation may also rest on runs that weren't added for it."]}}